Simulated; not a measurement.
{"formula": "CaGd2Te4", "space_group": "P2/m", "property": "refractive index and optical absorption", "method": {"name": "r²SCAN+rVV10 by independent particles, moved to HSE06's gap, without excitons, local fields, phonons or spin–orbit coupling", "program": "dft", "known_error": "We have no test on magnets, and in our tests on 54 other crystals with direct gaps over 1.2 eV, it missed the refractive index measured below the gap by 3% on average."}, "notes": ["In a magnet one shift for all transitions is crude, and those within an ion's own shell, which colour many such crystals, are missing. If p, d or f levels of Te form a band edge, spin–orbit coupling mixes them, which can brighten a weak or forbidden transition, though not one that parity forbids, and can shrink the spread between polarisations. r²SCAN+rVV10 misplaces the f levels of Gd, so the transitions from or to them are unreliable.", "The onsets share the error of HSE06's gap. In our tests on 150 semiconductors to which it gave 1 to 4 eV, HSE06 missed the measured gap by 0.3 eV on average, and was up to about 1 eV too narrow in ionic ones.", "The remaining notes are on the crystal's structure and ground state.", "Without spin–orbit coupling, a narrow gap in r²SCAN+rVV10 of a compound of Sb, Te, Hg or Tl can be too wide as well as too narrow.", "With spin–orbit coupling a gap in r²SCAN+rVV10 is usually too narrow, so it needn't be nearer the real one than the gap without.", "r²SCAN+rVV10 can choose the wrong magnetic order, or give one to a crystal that really has none."], "caution": "Some of these results are doubtful; see the notes after them.", "structure": {"cell": {"a": 7.562, "b": 4.417, "c": 7.663, "beta": 108.24}, "sites": [["Ca", "1a", 0, 0, 0], ["Gd", "1f", 0, 0.5, 0.5], ["Gd", "1g", 0.5, 0, 0.5], ["Te", "2m", 0.2475, 0, 0.7423], ["Te", "2n", 0.2588, 0.5, 0.2505]], "relaxed_in": "r²SCAN+rVV10", "starting_structure": "a calculated one, made by putting other elements into a structure from the Materials Project or the Crystallography Open Database and relaxing it with the learned potential PET-OMat"}, "values": {"refractive_index_at_long_wavelengths": 2.77, "electronic_permittivity": 7.68, "refractive_index_at_589_nm": 3.4, "refractive_index_at_589_nm_by_polarisation": {"at 31° from c": 3.14, "along b": 3.41, "at 13° from a": 3.63}, "birefringence_at_long_wavelengths": 0.168, "birefringence_at_589_nm": 0.486, "abbe_number": null, "onset_of_direct_absorption_at_1_per_μm_eV": 2.08, "onset_above_band_gap_eV": 0.86, "onset_of_direct_absorption_at_10_per_μm_eV": 2.36, "direct_absorption_at_589_nm_per_μm": 1.2, "efficiency_of_an_ideal_solar_cell_0.5_μm_thick_by_direct_absorption_percent": 12.5}, "ground_state": {"method": "r²SCAN+rVV10", "program": "dft", "energy_above_hull_meV_per_atom": 20, "magnetic_order": "antiferromagnetic", "kind_of_order_is_decided_in_this_method": false}, "notes_on_the_results": {"notes": ["Every transition is moved up by 0.27 eV, which makes the least direct gap 1.22 eV, as in HSE06. That is also its band gap.", "The transition across r²SCAN+rVV10's least direct gap is weak: its Kane energy 2|p|²/m is 0.02 eV, as a mean over polarisations. That is summed over the 2 transitions within about 0.03 eV of the lowest. The first transition at that point whose mean Kane energy is 1 eV or more lies 1.28 eV higher.", "Direct absorption that is under 1 per μm, but can still matter in a thick piece, begins at the least direct gap of 1.22 eV.", "Some polarisation reaches 1 per μm at 2.00 eV, and at 2.17 eV all of them do, a spread of 0.16 eV. The first polarisation lies at 33° from a and the last at 35° from c, 73° apart.", "Up to 8 eV, the mean ε₂, smoothed by 0.1 eV, has peaks of 10 at 3.0 eV and 10 at 5.6 eV.", "Light of 589 nm lies above the direct gap, so the index there is the real part of a complex one, which we haven't tested and which can change fast with the wavelength. The mean index rises by 0.8143 from 656 to 486 nm, for an Abbe number of 3.0, which doesn't count, since the crystal absorbs at or near those wavelengths.", "Sunlight (AM1.5G) offers 39.2 mA/cm² above the band gap of 1.22 eV, of which a film 500 nm thick on a mirror, with no reflection at its front, absorbs 15.1. With only the radiative loss of a perfect absorber with that gap, a film's efficiency would be 12.5%.", "Spin–orbit coupling, which is left out, narrows the band gap by an estimated 0.26 eV, and may move the onsets by as much. The absorption at 589 nm could then be much stronger.", "The remaining notes are on the crystal's structure and ground state.", "Learned potentials relaxed some other structures of this formula and put them higher, and DFT didn't calculate them, so one may still be lower.", "The magnetic order is undecided, since the lowest states are too close to rank with confidence.", "The gap depends on the order: in r²SCAN+rVV10 and on the same k-points, another state, with a net moment of 14.0 μB per formula unit, has a gap that is 0.35 eV narrower."]}, "run_times": {"this_property": ["HSE06 single point with band energies (14 atoms, 24 k-points, bands at 3 k-points, spin-polarised): 77 s on 16 vCPUs (AMD EPYC).", "PBEsol+U single point (14 atoms, 6 k-points, spin-polarised): 10 s on 4 vCPUs (AMD EPYC).", "HSE06 single point (14 atoms, 24 k-points, spin-polarised): 6.0 min on 16 vCPUs (AMD EPYC).", "r²SCAN+rVV10 single point with independent-particle optics (14 atoms, 96 k-points, 48-point k-mesh for the optics, 251 bands, k·p interpolation between the k-points, spin-polarised): 5.5 min on 16 vCPUs (Intel Xeon).", "r²SCAN+rVV10 single point with independent-particle optics (14 atoms, 96 k-points, 1 k-point for the optics, 82 empty bands, spin-polarised): 5.4 min on 16 vCPUs (Intel Xeon).", "Together these used 4.9 vCPU-hours."]}}